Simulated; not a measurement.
{"formula": "ZnGa2O4", "space_group": "Imma", "property": "Raman spectrum", "method": {"name": "harmonic modes at Γ, from force constants, Born charges and Raman tensors by perturbation theory in r²SCAN, with Placzek's formula for a powder's areas at 532 nm and 300 K, off resonance", "program": "The DFT code, with our own scripts for the modes, their symmetries and their areas", "known_error": "In our tests on 40 insulators, half of 110 measured Raman lines were met within 1.4%, and nine in ten within 7%; the line of largest area was the one that is measured strongest in 8 of 10 crystals (whose spectra we took from memory), and no efficiency was set against a measured one."}, "notes": ["Strongest means of largest area. Widths aren't calculated, and a narrow line may stand taller.", "Only a few kinds of bond are examined in naming a mode's motion, so it may also stretch others.", "The remaining notes are on the crystal's structure and ground state.", "The gap of an oxide of Zn, Cd, In or tetravalent Sn in r²SCAN is often half the real one."], "caution": "Some of these results are doubtful; see the notes after them.", "values": {"lines_allowed_by_symmetry": 15, "strongest_line_cm-1": 722, "strongest_line_percent_of_area": 35, "strongest_line_efficiency_1e-9_per_cm_per_sr": 31, "total_efficiency_1e-9_per_cm_per_sr": 89, "lines": [{"frequency_cm-1": 201, "symmetry": "B3g", "area_percent_of_strongest": "<1", "kinetic_energy_and_motion": "Ga 82%, O 18%"}, {"frequency_cm-1": 206, "symmetry": "Ag", "area_percent_of_strongest": 11, "kinetic_energy_and_motion": "Ga 81%, O 19%"}, {"frequency_cm-1": 207, "symmetry": "B2g", "area_percent_of_strongest": "<1", "kinetic_energy_and_motion": "Ga 84%, O 16%"}, {"frequency_cm-1": 295, "symmetry": "B1g", "area_percent_of_strongest": 15, "kinetic_energy_and_motion": "O 100%"}, {"frequency_cm-1": 308, "symmetry": "B2g", "area_percent_of_strongest": "<1", "kinetic_energy_and_motion": "O 100%"}, {"frequency_cm-1": 329, "symmetry": "B1g", "area_percent_of_strongest": 1, "kinetic_energy_and_motion": "O 100%; stretches Ga–O"}, {"frequency_cm-1": 331, "symmetry": "B3g", "area_percent_of_strongest": 1, "kinetic_energy_and_motion": "O 100%; stretches Ga–O"}, {"frequency_cm-1": 331, "symmetry": "Ag", "area_percent_of_strongest": 16, "kinetic_energy_and_motion": "O 97%"}, {"frequency_cm-1": 454, "symmetry": "B2g", "area_percent_of_strongest": "<1", "kinetic_energy_and_motion": "O 87%; stretches Ga–O"}, {"frequency_cm-1": 484, "symmetry": "Ag", "area_percent_of_strongest": 28, "kinetic_energy_and_motion": "O 88%; stretches Ga–O"}, {"frequency_cm-1": 488, "symmetry": "B3g", "area_percent_of_strongest": "<1", "kinetic_energy_and_motion": "O 86%; stretches Ga–O"}, {"frequency_cm-1": 570, "symmetry": "B2g", "area_percent_of_strongest": 30, "kinetic_energy_and_motion": "O 98%"}, {"frequency_cm-1": 596, "symmetry": "Ag", "area_percent_of_strongest": 68, "kinetic_energy_and_motion": "O 97%; stretches Ga–O"}, {"frequency_cm-1": 623, "symmetry": "B3g", "area_percent_of_strongest": 13, "kinetic_energy_and_motion": "O 96%; stretches Ga–O"}, {"frequency_cm-1": 722, "symmetry": "Ag", "area_percent_of_strongest": 100, "kinetic_energy_and_motion": "O 100%; stretches Ga–O"}], "optical_modes_by_where_symmetry_allows_them": {"Raman": "5Ag + 2B1g + 4B2g + 4B3g", "infrared": "8B1u + 6B2u + 6B3u", "neither Raman nor infrared": "4Au"}, "mean_electronic_permittivity": 4.01}, "measured": ["Measured on Zn(GaO2)2 (Fd-3m): electronic permittivity 3.78 (single crystal, infrared ellipsometry)."], "structure": {"cell": {"a": 5.811, "b": 5.934, "c": 8.328}, "sites": [["Zn", "4c", 0.25, 0.25, 0.25], ["Ga", "4a", 0, 0, 0], ["Ga", "4e", 0, 0.25, 0.6347], ["O", "8h", 0, 0.005, 0.2354], ["O", "8i", 0.2352, 0.25, 0.9979]], "relaxed_in": "r²SCAN", "starting_structure": "a guess, made by putting other elements into another crystal's structure, and relaxing or resizing it with learned potentials"}, "ground_state": {"method": "r²SCAN", "program": "dft", "energy_above_hull_meV_per_atom": 57, "magnetic_order": "none"}, "notes_on_the_results": {"notes": ["The line at 596 cm⁻¹ is 68% as strong as the strongest, so the calculation's error could make them change places.", "In the vibration at 722 cm⁻¹, with the largest move of an atom taken as 0.1 Å, the first-order changes of length include −0.06 to +0.10 Å for Ga–O (1.86 to 2.02 Å long, and changing most at 1.86) and −0.05 Å for Zn–O (2.06 to 2.10 Å long).", "For the three strongest lines, the sites with at least 15% of the kinetic energy are: O1 (56%) and O2 (44%) in the Ag line at 722 cm⁻¹; O1 (49%) and O2 (48%) in the Ag line at 596 cm⁻¹; O2 (59%) and O1 (39%) in the B2g line at 570 cm⁻¹. An element's sites are numbered in the structure's order.", "With a least direct gap of only 2.08 eV in r²SCAN, the Raman strengths are rough, and in our test a gap of 1.2 eV gave ZnO the wrong strongest line. They grow fast as a gap narrows, so any error in the gap shows in them, and a laser of 2.33 eV that is near the real gap, or above it, gives other strengths, by resonance.", "A separate calculation of its harmonic spectrum, by frozen waves, found no imaginary mode at its own wavevectors.", "The remaining notes are on the crystal's structure and ground state.", "The crystal lies 57 meV per atom above another structure of this formula, one from the Materials Project in space group Fd-3m."]}, "run_times": {"this_property": ["r²SCAN DFPT Γ-point phonons, permittivity and Born charges with their ground state (14 atoms, 5×5×5 k-mesh, further k-points of its own for the field's response): 43 s on 16 vCPUs (AMD EPYC).", "r²SCAN DFPT Raman tensors and χ⁽²⁾ with their ground state (14 atoms, 4×4×4 k-mesh, 6×6×6 k-mesh for the density and further k-points of its own for the field's response): 2.9 min on 16 vCPUs (AMD EPYC).", "Together these used 58 vCPU-minutes."]}}